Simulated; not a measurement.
{"formula": "Bi2Se2S", "space_group": "Pnma", "property": "electronic permittivity and Born charges", "method": {"name": "HSE06 perturbation theory, with the ions held, on the structure from r²SCAN+rVV10", "program": "dft", "known_error": "In our tests of HSE06 on 19 crystals without moments, the electronic permittivity was typically 2% from the measured one, and at worst 35% too low."}, "notes": ["Those differ slightly, which adds to the error of any difference between the runs, and can by itself fail a check.", "The indices and the reflectance, at normal incidence, hold well below the gap and above the vibrations, and the polarisability is by Clausius and Mossotti's relation. A single permittivity is a mean over directions, and the single index and the reflectance follow from the mean electronic permittivity. The principal indices are listed lowest first, and the birefringence is their spread.", "Tensors have x along a and y in the plane of a and b, and a Born tensor is that of the atom at its site's listed position, with a row for each direction of the field. An element's sites are numbered in the structure's order.", "The structure's stability wasn't tested in HSE06.", "The values leave out spin–orbit coupling.", "The remaining notes are on the crystal's structure and ground state.", "Without spin–orbit coupling, the gap in r²SCAN+rVV10 of a compound of Pb, Bi or Po can be far wider than the real one, as it is in PbTe and Bi₂Te₃.", "With spin–orbit coupling a gap in r²SCAN+rVV10 is usually too narrow, so it needn't be nearer the real one than the gap without."], "caution": "Some of these results are doubtful; see the notes after them.", "structure": {"cell": {"a": 11.651, "b": 4.084, "c": 11.366}, "sites": [["Bi", "4c", 0.0131, 0.25, 0.1656], ["Bi", "4c", 0.3387, 0.25, 0.9627], ["Se", "4c", 0.0526, 0.25, 0.6337], ["Se", "4c", 0.2217, 0.25, 0.2994], ["S", "4c", 0.3815, 0.25, 0.5546]], "relaxed_in": "r²SCAN+rVV10", "starting_structure": "a calculated one from the Materials Project"}, "values": {"electronic_permittivity": 13.5, "refractive_index": 3.68, "principal_refractive_indices": [3.32, 3.844, 3.847], "birefringence": 0.527, "reflectance_below_the_gap": 0.328, "electronic_polarisability_Å3_per_formula_unit": 26.0, "electronic_permittivity_tensor": [[11.0, 0, 0], [0, 14.8, 0], [0, 0, 14.8]], "born_charges_e": [{"site": "Bi1", "mean": 5.8, "tensor": [[3.99, 0, 0.6], [0, 5.9, 0], [1.48, 0, 7.52]]}, {"site": "Bi2", "mean": 4.81, "tensor": [[3.32, 0, 0.32], [0, 6.57, 0], [0.44, 0, 4.53]]}, {"site": "Se1", "mean": -3.47, "tensor": [[-2.22, 0, 0.8], [0, -3.98, 0], [1.04, 0, -4.21]]}, {"site": "Se2", "mean": -3.21, "tensor": [[-2.86, 0, -0.23], [0, -3.63, 0], [-1.1, 0, -3.15]]}, {"site": "S", "mean": -3.92, "tensor": [[-2.23, 0, -0.22], [0, -4.85, 0], [-0.3, 0, -4.69]]}]}, "ground_state": {"method": "r²SCAN+rVV10", "program": "dft", "energy_above_hull_meV_per_atom": 9, "magnetic_order": "none"}, "notes_on_the_results": {"notes": ["The field's first k-mesh was too coarse, so HSE06's response is from a finer one.", "Light that passes straight through the layers has indices of 3.844 and 3.847, which differ by 0.003.", "Where the gap without exact exchange is narrow or closed, as it is here, HSE06's electronic permittivity can be far off. In our test on PbS, as HSE06 relaxed it, it was 24% too low.", "The remaining notes are on the crystal's structure and ground state.", "The crystal lies 9 meV per atom above another structure of this formula, one built by analogy with a form of Bi₂Te₂S, in space group R-3m.", "The ground state's band edges weren't searched for again with spin–orbit coupling, so its gap with that may be too wide."]}, "run_times": {"this_property": ["HSE06 single point (20 atoms, 20 k-points): 79 s on 16 vCPUs (Intel Xeon).", "HSE06 DFPT permittivity and Born charges with their ground state (20 atoms, 20 k-points): 49 min on 32 vCPUs (Intel Xeon).", "r²SCAN DFPT permittivity and Born charges with their ground state (20 atoms, 20 k-points): 2.1 min on 16 vCPUs (AMD EPYC).", "r²SCAN DFPT permittivity and Born charges with their ground state (20 atoms, 40 k-points, further k-points of its own for the field's response): 9.6 min on 4 vCPUs (Intel Xeon 6975P-C).", "HSE06 DFPT permittivity and Born charges with their ground state (20 atoms, 81 k-points, further k-points of its own for the field's response): 15 min on 32 vCPUs (Intel Xeon).", "Together these used 36 vCPU-hours."]}}